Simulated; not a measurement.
{"formula": "MnAsO4", "space_group": "Cmmm", "property": "magnetic ordering temperature, exchange couplings and magnons", "method": {"name": "r²SCAN+U (U = 1.7 eV on Mn) fit to collinear orders' energies, with a classical Monte Carlo", "program": "The DFT code and UppASD 6.0.2", "known_error": "On oxides and fluorides with a U it was mostly too low, and came within a quarter of the measured ordering temperature for 7 of 9 in our first test but only 1 of 11 in a second, where it gave 0.1 to 2 times the measured one, and it was far too high for a ferromagnetic iodide."}, "notes": ["These values belong to the calculated collinear order, which may well not be the real one, and another order would have others.", "The couplings are from the energies of collinear orders, with the relaxed crystal held. 20 runs were made, in cells of up to 24 atoms. The k-meshes have 42 to 96 points.", "The Curie–Weiss temperature is much rougher than an ordering temperature, and can have the wrong sign where couplings compete.", "A coupling's neighbours are the number of such pairs that an atom of its first site has, on average.", "With the same couplings, quantum spins S would have mean-field and Curie–Weiss temperatures (S + 1)/S times as large as these classical ones.", "With a U the couplings and magnons may still be too strong. Classical spins order too low, which can hide that in the temperature.", "The remaining notes are on the crystal's structure and ground state.", "In our tests on oxides, the gap in r²SCAN with a U missed measured ones by 0.5 eV on average, and was about as often too wide as too narrow.", "r²SCAN+U can choose the wrong magnetic order, or give one to a crystal that really has none."], "caution": "Some of these results are doubtful; see the notes after them.", "structure": {"cell": {"a": 6.214, "b": 6.95, "c": 2.809}, "sites": [["Mn", "2a", 0, 0, 0], ["As", "2c", 0.5, 0, 0.5], ["O", "4h", 0.204, 0, 0.5], ["O", "4i", 0, 0.327, 0]], "relaxed_in": "r²SCAN+U (U = 1.7 eV on Mn)", "starting_structure": "a calculated one from the Open Quantum Materials Database"}, "values": {"neel_temperature_K": 76, "mean_field_temperature_K": 219, "curie_weiss_temperature_K": -258, "model_keeps_the_order": null, "magnon_bandwidth_meV": null, "mean_spins_with_what_they_induce_μB": {"Mn": 4.0}, "chief_couplings": [{"pair": "Mn–Mn", "distance_Å": 2.81, "neighbours": 2, "spins": "opposed", "J_meV": -25.2}, {"pair": "Mn–Mn", "distance_Å": 4.66, "neighbours": 4, "spins": "half opposed", "J_meV": -1.6}, {"pair": "Mn–Mn", "distance_Å": 5.44, "neighbours": 8, "spins": "half opposed", "J_meV": -0.16}, {"pair": "Mn–Mn", "distance_Å": 5.62, "neighbours": 2, "spins": "parallel", "J_meV": -0.7}, {"pair": "Mn–Mn", "distance_Å": 6.95, "neighbours": 2, "spins": "opposed", "J_meV": -3.7}]}, "ground_state": {"method": "r²SCAN+U", "program": "dft", "energy_above_hull_meV_per_atom": 23, "magnetic_order": "antiferromagnetic"}, "notes_on_the_results": {"notes": ["They are fitted to E = −Σ J e·e over pairs of unit vectors, so a positive J favours parallel spins. There are 7 couplings, out to 7.0 Å, which take in those of longer bonds. Of the couplings, 2 are too small to tell from none, and taken as none. The fit misses the energies by 0.13 meV per spin, where those energies span 62 meV per spin.", "All of one atom's couplings add up to: Mn +56.4 meV. In such a sum each counts as positive where it favours this order. In the model, parallel spins lie 62 meV per spin above this order, with the structure held.", "Cooled in UppASD, the model ends in a spiral or canted state, 0.20 meV per spin below this order. That gain is 0.7% of the cooled state's energy. In that state the Mn–Mn pairs at 4.66 Å that are parallel in this order have a mean cosine of −0.14, and the Mn–Mn pairs at 4.66 Å that are opposed in this order have a mean cosine of −0.17. The gain is under twice what the fit misses its own energies by, so it doesn't show which state is really lower.", "In a classical Monte Carlo (UppASD) the cooled state orders at 76 K, against 219 K in mean field. That state isn't the collinear order that was calculated, but is nearly level with it and has no net moment either, so its temperatures are taken for the crystal's. In one direction its order has next to no stiffness, since its layers or chains are hardly coupled or since couplings cancel, and a lone layer or chain of such spins never quite orders. So the Monte Carlo's figure is only an estimate: the temperature at which the order spreads across the finite sample that was simulated, or across one of its layers. Whether and where the real crystal orders would depend on its anisotropy and on quantum fluctuations, which are left out.", "The remaining notes are on the crystal's structure and ground state.", "The crystal lies 23 meV per atom above another structure of this formula, a measured one (COD 4344916) in space group P2_1/c."]}, "run_times": {"this_property": ["r²SCAN+U single point, 16 runs (spin-polarised): from 8 s (12 atoms, 96 k-points) to 35 s (24 atoms, 48 k-points) on 4 vCPUs (AMD EPYC), summing to 4.2 min.", "r²SCAN+U single point, 4 runs (24 atoms, 48 k-points, spin-polarised): 10 to 12 s each on 16 vCPUs (AMD EPYC), summing to 43 s.", "UppASD, classical Heisenberg Monte Carlo temperature scan with the model's ground state (2 spins and 18 couplings per cell, supercells of some thousands of spins): 54 s on 16 vCPUs (AMD EPYC).", "Together these used 43 vCPU-minutes."]}}